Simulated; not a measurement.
{"formula": "NiCrO4", "space_group": "C2/m", "property": "effective masses", "method": {"name": "r²SCAN+U without spin–orbit coupling or phonons, as the bare bands' conductivity masses, averaged over each edge's carriers at 300 K", "program": "The DFT code and BoltzTraP2 26.3.1"}, "notes": ["A carrier's mass is the harmonic mean over directions.", "The distance to the next band is the least at one k-point, among the states within 0.1 eV of the edge.", "A density-of-states mass is that of one band with both spins which would hold as many carriers.", "The moments are held in their order, which a real crystal may have lost at 300 K. Another order, even of nearly the same energy, can halve or double a heavy mass.", "These masses can depend strongly on the U, and with the same U two codes differed by a quarter in one of our tests. Real carriers in such a crystal may hop as small polarons, which are left out.", "Coordinates of k are in the reciprocal axes of the conventional cell.", "The remaining notes are on the crystal's structure and ground state.", "In our tests on oxides of divalent Mn or Ni, the gap in r²SCAN with a U was mostly too narrow, by up to 1.8 eV.", "r²SCAN+U can choose the wrong magnetic order, or give one to a crystal that really has none."], "caution": "Some of these results are doubtful; see the notes after them.", "values": {"electron_mass_mₑ": 5.1, "electron_masses_by_direction_mₑ": {"at 8° from c": 2.8, "along b": 5.4, "at 8° from the normal to the bc plane": 18}, "electron_density_of_states_mass_mₑ": 4.4, "effective_density_of_conduction_states_at_300_K_per_cm3": 2.3e+20, "conduction_bottom_at": "zone-boundary point k = (1, 0, 0)", "distance_to_the_next_conduction_band_of_its_spin_eV": 0.04, "distance_to_the_conduction_bottom_of_the_other_spin_eV": 0.02, "hole_mass_mₑ": 5.0, "hole_masses_by_direction_mₑ": {"at 21° from c": 4.2, "along b": 5.0, "at 3° from [101]": 6.4}, "hole_density_of_states_mass_mₑ": 4.1, "effective_density_of_valence_states_at_300_K_per_cm3": 2.1e+20, "valence_top_at": "near k = (0.66, 0.04, 0.27)", "distance_to_the_next_valence_band_of_its_spin_eV": 0.01, "distance_to_the_valence_top_of_the_other_spin_eV": 0.23}, "structure": {"cell": {"a": 9.794, "b": 8.976, "c": 6.688, "beta": 104.53}, "sites": [["Ni", "4g", 0, 0.1782, 0], ["Ni", "4i", 0.2031, 0, 0.361], ["Cr", "4h", 0, 0.2553, 0.5], ["Cr", "4i", 0.2767, 0, 0.9094], ["O", "4i", 0.1418, 0, 0.037], ["O", "4i", 0.2151, 0, 0.6617], ["O", "8j", 0.0441, 0.1542, 0.3137], ["O", "8j", 0.1348, 0.349, 0.0212], ["O", "8j", 0.1363, 0.3536, 0.6071]], "relaxed_in": "r²SCAN+U (U = 2.4 eV on Ni and 1 eV on Cr)", "starting_structure": "a guess, made by putting other elements into another crystal's structure, and relaxing or resizing it with learned potentials"}, "ground_state": {"method": "r²SCAN+U", "program": "dft", "energy_above_hull_meV_per_atom": 20, "magnetic_order": "ferromagnetic"}, "notes_on_the_results": {"notes": ["The remaining notes are on the crystal's structure and ground state.", "The crystal lies 20 meV per atom above another structure of this formula, a measured one (COD 1008082) in space group Cmcm."], "on_the_method": {"known_error": "We have no test on magnets or on bands as narrow as its electrons' and holes', whose masses depend strongly on the functional and the U, and whose real carriers often hop as small polarons."}}, "run_times": {"this_property": ["r²SCAN+U single point with band energies, 8 runs (24 atoms, 144 k-points, spin-polarised): from 19 s (bands at 1 k-point) to 1.9 min (bands at 160 k-points) on 16 vCPUs, summing to 6.1 min.", "BoltzTraP2, band interpolation and Boltzmann transport (24 atoms, 21 bands, 379 irreducible k-points): 8 s on 4 vCPUs (AMD EPYC).", "Together these used 99 vCPU-minutes."]}}